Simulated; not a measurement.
{"formula": "Li3OsO4", "space_group": "P2/c", "property": "relaxed structure and formation energy", "method": {"name": "r²SCAN", "program": "dft", "known_error": "On oxides and halides in our tests, it missed measured formation enthalpies by 0.07 eV per atom and volumes by 1% on average. Its competing phases and elements may have used any of our builds. Put on one zero, their energies agreed within 0.13 meV per atom in nine of ten, but about one magnetic run in fifty ended in another state."}, "notes": ["A learned potential took the relaxation's first steps, and DFT finished it. No distortion of lower symmetry was looked for, except any that an order of spins or orbitals brings, so the crystal may be unstable against one.", "The values with spin–orbit coupling rest on a further run, with no atom moved and the spins started along c. All the others leave it out.", "The hull is built from a list of measured and predicted phases of these elements, in the same method. Most of those were relaxed by a learned potential and then loosely by DFT, which in a few left the potential's cell as it was.", "In our tests the cohesive energies of 22 transition metals missed by 0.4 eV per atom on average, and a compound carries its elements' errors in proportion.", "A label such as Li1 counts that element's sites, in the structure's order.", "The formation energy is relative to bcc Li, hcp Os and O₂ molecules.", "Its gap is called direct or indirect in the zone of the magnetic cell, which is twice as large as the crystal's primitive cell and folds its bands.", "With spin–orbit coupling a gap in r²SCAN is usually too narrow, so it needn't be nearer the real one than the gap without.", "The magnetic orders were compared without spin–orbit coupling, which is strong on Os, and can change which is lowest.", "r²SCAN can choose the wrong magnetic order, or give one to a crystal that really has none."], "caution": "Some of these results are doubtful; see the notes after them.", "structure": {"cell": {"a": 5.088, "b": 5.909, "c": 5.105, "beta": 109.88}, "sites": [["Li", "2e", 0, 0.0949, 0.25], ["Li", "2e", 0, 0.6392, 0.25], ["Li", "2f", 0.5, 0.8834, 0.25], ["Os", "2f", 0.5, 0.3575, 0.25], ["O", "4g", 0.2575, 0.1376, 0.0186], ["O", "4g", 0.2742, 0.39, 0.4963]], "relaxed_in": "r²SCAN", "before_relaxation": {"source": "a calculated one from the Open Quantum Materials Database", "space_group": "P2/c", "cell": {"a": 5.093, "b": 5.91, "c": 5.118, "beta": 109.84}, "sites": [["Li", "2e", 0, 0.0989, 0.25], ["Li", "2e", 0, 0.6374, 0.25], ["Li", "2f", 0.5, 0.8824, 0.25], ["Os", "2f", 0.5, 0.3573, 0.25], ["O", "4g", 0.2564, 0.1363, 0.0156], ["O", "4g", 0.2697, 0.3867, 0.4976]]}}, "values": {"formation_energy_eV_per_atom": -1.797, "energy_above_hull_meV_per_atom": 9, "cohesive_energy_eV_per_atom": 4.82, "band_gap_eV": 1.45, "gap_is_direct": false, "least_direct_gap_eV": 1.47, "density_g_per_cm3": 6.33, "volume_Å3_per_atom": 9.02, "magnetic_order": "antiferromagnetic", "kind_of_order_is_decided_in_this_method": true, "net_moment_μB_per_formula_unit": 0.0, "formation_energy_with_spin_orbit_eV_per_atom": -1.798, "band_gap_with_spin_orbit_eV": 1.21, "dimensions_of_bonding": 3, "is_polar": false, "nearest_neighbours_Å": {"Os–O": 1.9, "Li–O": 2.03}, "neighbours": {"Li1": "6 O (4 at 2.06 and 2 at 2.32 Å) [LiO₆ octahedron, uneven bonds, angles 81 to 97°]", "Li2": "6 O (2 at 2.03, 2 at 2.12 and 2 at 2.21 Å) [LiO₆ octahedron, angles 83 to 99°]", "Li3": "6 O (2 at 2.04 and 4 at 2.14 Å) [LiO₆ octahedron, angles 82 to 96°]", "Os": "6 O (2 at 1.90, 2 at 1.98 and 2 at 2.05 Å) [OsO₆ octahedron, angles 81 to 94°]", "O1": "1 Os at 1.90 Å and 5 Li at 2.03 to 2.14 Å", "O2": "2 Os at 1.98 and 2.05 Å and 4 Li at 2.12 to 2.32 Å"}, "shortest_distances_of_other_pairs_Å": {"Li–Li": 2.69, "Li–Os": 2.8, "Os–Os": 3.06}, "lowest_mixture_of_other_formulas": [{"formula": "Li4OsO5", "space_group": "P-1", "share_of_atoms": 0.893, "formation_energy_eV_per_atom": -1.836, "structure_is_from": "our own calculations"}, {"formula": "LiOsO3", "space_group": "R3c", "share_of_atoms": 0.089, "formation_energy_eV_per_atom": -1.517, "structure_is_from": "the Materials Project"}, {"formula": "Os", "share_of_atoms": 0.018}], "energy_above_that_mixture_meV_per_atom": -22}, "notes_on_the_results": {"notes": ["Through its 6 O, Li1 shares edges with 10 Li and 2 Os, and corners with 2 Li (Li–O–Li 169°) and 4 Os. Through its 6 O, Li2 shares edges with 8 Li and 4 Os, and corners with 4 Li (Li–O–Li 172 to 173°) and 2 Os. Through its 6 O, Li3 shares edges with 8 Li and 4 Os, and corners with 6 Li (Li–O–Li 169 to 173°). Through its 6 O, Os shares edges with 10 Li and 2 Os, and corners with 6 Li.", "The crystal lies 9 meV per atom above another structure of this formula, one from our own calculations in space group P-1. That structure has a formation energy of −1.806 eV per atom and 8.7 Å³ per atom, and is listed with 16 atoms in its primitive cell. On its own mesh of k-points, that structure's gap is 1.2 eV in r²SCAN (a full calculation may find another magnetic order, and a gap that differs by about 1 eV).", "The relaxed crystal is itself among the listed phases, one from OQMD.", "Without a U, the gap in r²SCAN of a compound with moments on an open d shell can be several times too narrow."]}, "run_times": {"relaxation_and_ground_state": ["The learned potential PET-MAD, first guess at the structure, which DFT may not use (16 atoms): 19 s on 4 vCPUs (AMD EPYC).", "r²SCAN single point, 10 runs (16 atoms): from 12 s (72 k-points, light settings) to 20 s (120 k-points, spin-polarised, light settings) on 4 vCPUs (Intel Xeon), summing to 2.8 min.", "r²SCAN single point, 13 runs (spin-polarised): from 6 s (32 atoms, 45 k-points, light settings) to 16 s (16 atoms, 300 k-points) on 16 vCPUs, summing to 1.8 min.", "r²SCAN relaxation, 2 runs (spin-polarised): 9 s (32 atoms, 36 k-points, 7 steps) and 17 s (16 atoms, 120 k-points, 9 steps) on 16 vCPUs.", "r²SCAN single point with band energies, 4 runs (32 atoms, spin-polarised): from 13 s (144 k-points, bands at 17 k-points) to 15 s (144 k-points, bands at 27 k-points) on 16 vCPUs, summing to 55 s.", "r²SCAN+SOC single point with band energies, 2 runs (32 atoms, 24 k-points): 24 s (with a search for the band edges over many further k-points) and 43 s (bands at 13 k-points) on 16 vCPUs (Intel Xeon).", "Together these used 81 vCPU-minutes."]}}